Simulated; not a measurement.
{"formula": "ScGa3N4", "space_group": "Cm", "property": "point defect", "of": {"defect": "N vacancy", "site": ["N", "2a", 0.057, 0, 0.7067]}, "method": {"name": "HSE06 supercell at one k-point, with the atoms relaxed from where r²SCAN left them after a search in PBEsol, and corrected for its size, with r²SCAN's changes of energy in a larger supercell of 144 atoms", "program": "VASP 6.6.1, with our DFT code for the band gap and the permittivities, and pydefect 0.10.1 for the correction", "known_error": "Seven anion vacancies' levels were 0.5 eV from measured ones on average; those tests had no larger supercell and no relaxation in the hybrid."}, "notes": ["An element's sites are numbered in the order in which the structure lists them.", "The remaining notes are on the crystal's structure and ground state.", "The gap in r²SCAN is typically 20 to 30% too narrow, by our tests."], "caution": "Some of these results are doubtful; see the notes after them.", "structure": {"cell": {"a": 11.922, "b": 3.263, "c": 5.664, "beta": 118.33}, "sites": [["Sc", "2a", 0, 0, 0], ["Ga", "2a", 0.2433, 0, 0.9038], ["Ga", "2a", 0.4974, 0, 0.4916], ["Ga", "2a", 0.7493, 0, 0.4161], ["N", "2a", 0.057, 0, 0.7067], ["N", "2a", 0.3067, 0, 0.3015], ["N", "2a", 0.5645, 0, 0.242], ["N", "2a", 0.8014, 0, 0.8011]], "relaxed_in": "r²SCAN", "starting_structure": "an ordered model of a disordered alloy, made by putting other elements into a structure from the Materials Project or the Crystallography Open Database and relaxing it with the learned potential PET-OMat"}, "values": {"host_band_gap_eV": 3.39, "stable_charges": [3, 2, 1, 0, -1], "further_charges_may_be_stable": true, "transition_levels": [{"charges": "+3/+2", "above_valence_band_eV": 0.69, "below_conduction_band_eV": 2.7}, {"charges": "+2/+1", "above_valence_band_eV": 0.93, "below_conduction_band_eV": 2.46}, {"charges": "+1/0", "above_valence_band_eV": 2.83, "below_conduction_band_eV": 0.56}, {"charges": "0/-1", "above_valence_band_eV": 3.2, "below_conduction_band_eV": 0.19}], "capture_of_a_carrier": {"charge_before": 2, "captures": "electron", "zero_phonon_line_eV": 2.46, "relaxation_energy_eV": 0.83, "mean_phonon_energy_meV": 43, "huang_rhys_factor": 19.3, "classical_barrier_to_nonradiative_capture_eV": 0.8, "emission_peak_if_radiative_eV": 1.63, "emission_width_at_300_K_eV": 0.54}}, "ground_state": {"method": "r²SCAN", "program": "our DFT code", "energy_above_hull_meV_per_atom": 135, "magnetic_order": "none"}, "notes_on_the_results": {"notes": ["Charges from +3 to −3 were calculated, in a supercell of 72 atoms whose images lie 9.8 Å apart. There, at one mean-value k-point, away from Γ, VASP relaxed 41 defect structures with PBEsol, and then, with r²SCAN, the best at each charge that the defect held. A relaxation stops, often at its first step in the second functional, once it is predicted to gain under 4 meV more in the first or 8 meV in the second, and that gain is counted. One that runs out of steps may have up to 50 meV left. The size correction (after Kumagai and Oba) uses a static permittivity of 10.5 to 11.8 by axis. Each of three sites of N had its own search through the charges. The numbers here are for the site N1, on which the defect costs least in r²SCAN, to within 0.1 eV, in mid-gap. Of the four sites that N has, only three were calculated.", "VASP then relaxed the perfect cell and seven of the defect's structures in HSE06, on the same lattice. The perfect cell's atoms moved by up to 0.01 Å, which gained 0.01 eV, and the defect's structures were given the same moves beforehand. The valence-band top is the perfect cell's highest level, moved by r²SCAN's step from its k-point to the true top, and the gap of 3.4 eV is HSE06's by our DFT code.", "With r²SCAN, VASP also relaxed the states that are stable or nearly so in a larger supercell, of 144 atoms whose images lie 12.4 Å apart, and corrected them likewise. That changed their energies by −0.05 eV at +3, +0.01 eV at +2, +0.02 eV at +1, −0.02 eV at 0, −0.11 eV at −1 and −0.12 eV at −2. HSE06 wasn't run in that cell, and its energies at those charges are given the same changes.", "As the Fermi level rises through the gap, the defect's charge seems to go from +3 to +2, then +1, then 0, then −1. (+3/+2) lies 0.69 eV above the valence-band top and 2.70 eV below the conduction-band bottom. (+2/+1) lies 0.93 eV above the valence-band top and 2.46 eV below the conduction-band bottom. (+1/0) lies 2.83 eV above the valence-band top and 0.56 eV below the conduction-band bottom. (0/−1) lies 3.20 eV above the valence-band top and 0.19 eV below the conduction-band bottom.", "Counting from the valence-band top, the study from r²SCAN's energies, in the same gap, has (+3/+2) at 0.64 eV; (+2/+1) at 0.91 eV; (+1/0) at 2.71 eV; (0/−1) at 3.14 eV.", "At a charge of +3, its 3 nearest Ga (at first 1.96 Å away) move about 0.5 Å outwards, and its nearest Sc (at first 2.07 Å away) moves about 0.05 Å inwards. At a charge of +2, with one unpaired electron and 39% of the atoms' spin on one Sc and two Ga, its 3 nearest Ga (at first 1.96 Å away) move about 0.25 Å outwards, and its nearest Sc (at first 2.07 Å away) moves about 0.05 Å inwards. At a charge of +1, its 3 nearest Ga (at first 1.96 Å away) move about 0.05 Å outwards, and its nearest Sc (at first 2.07 Å away) moves about 0.05 Å inwards. At a charge of 0, with one unpaired electron and 46% of the atoms' spin on one Ga and one Sc, its 3 nearest Ga (at first 1.96 Å away) move about 0.05 Å inwards, and its nearest Sc (at first 2.07 Å away) moves about 0.15 Å inwards. At a charge of −1, its 3 nearest Ga (at first 1.96 Å away) move about 0.1 Å inwards, and its nearest Sc (at first 2.07 Å away) moves about 0.2 Å inwards.", "The defect's own relaxation in HSE06 gained 0.02 eV at +3, 0.02 eV at +2, 0.01 eV at +1, 0.01 eV at 0, 0.02 eV at −1, 0.01 eV at −2 and 0.02 eV at −3.", "At a charge of +2 the defect can capture an electron from the conduction-band bottom, which frees 2.46 eV. The atoms then move, by 3.5 amu^½ Å in mass-weighted distance, and give 0.83 eV to phonons, so the emission peaks at 1.63 eV. Of that relaxation, 0.16 eV is the correction for the cell's size, mostly for the ions' polarisation beyond it. The motion and its forces are only those within the cell. By the forces that set off that motion, the phonons' mean energy is 43 meV, and so the Huang–Rhys factor is 19. That makes the band 0.44 eV wide at half its height in the cold, and 0.54 eV at 300 K. The two states' parabolas cross 0.80 eV up, which is the classical barrier to capture without light. Any error in HSE06's gap passes into these energies. Stiff modes rule the phonons' mean energy, so the Huang–Rhys factor is a lower bound. In our one test, HSE06 put the emission of C in GaN 0.6 eV too low.", "The levels on the other sites are only for information, and are from r²SCAN's energies in the first supercell, counted from HSE06's valence-band top. On N2 it costs 0.23 eV more in mid-gap, and has (+3/+1) at 1.21 eV; (+1/0) at 3.07 eV; (0/−1) at 3.17 eV. On N3 it costs 0.01 eV less in mid-gap, and has (+3/+2) at 0.19 eV; (+2/+1) at 0.84 eV; (+1/0) at 2.53 eV; (0/−1) at 3.03 eV. Another site is within 0.1 eV of the cheapest somewhere in the gap, and its donor and deepest levels may differ from the reported site's by over 0.25 eV, so the real crystal may have both sites' levels.", "The study in r²SCAN has these doubts, which the hybrid hasn't tested. A separate search, for the crystal's doping limits, found this defect lower in the first supercell, with a formation energy at the valence-band top of −2.78 eV at a charge of +3 and 4.95 eV at −1, though perhaps on another site. So a stable charge or a level may be missing or wrong here.", "HSE06 often makes so wide a gap too narrow, by a few tenths of an eV or, in the widest, by over 2 eV, so levels may lie further from one edge or both than is given, and one just inside the true gap may be missed."]}, "run_times": {"this_property": ["Our DFT code, r²SCAN single point (8 atoms, 96 k-points): 5 s on 4 vCPUs (Intel Xeon 6975P-C).", "Our DFT code, HSE06 single point with band energies (8 atoms, 108 k-points, bands at 4 k-points): 42 s on 16 vCPUs (AMD EPYC).", "Our DFT code, r²SCAN single point with band energies (8 atoms, 225 k-points, bands at 4 k-points): 8 s on 4 vCPUs (AMD EPYC 9R45).", "Our DFT code, r²SCAN DFPT Γ-point phonons, permittivity and Born charges with their ground state (8 atoms, 160 k-points, further k-points of its own for the field's response): 17 s on 16 vCPUs (AMD EPYC).", "pydefect, finite-size charge corrections, 59 runs: 2 to 4 s each on 4 vCPUs, summing to 2.4 min.", "Its runs, timed or not, include those on the perfect crystal, and the semilocal search for the defect's structures."]}}